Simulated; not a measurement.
{"reaction": "[Ta(C₂O₄)(OH)₄]⁻ ⇌ [TaO(C₂O₄)(OH)₃]²⁻ + H⁺", "what": "Loss of a proton from Ta(V) with 1 × oxalate, at a net charge of −1", "ligand": {"name": "oxalate", "as_a_neutral_molecule": "C₂H₂O₄", "SMILES_without_its_movable_protons,_and_with_its_donors_numbered": "[O-:1]C(=[O:2])C([O-:3])=[O:4]"}, "about": "An equilibrium in water at 25 °C and infinite dilution, of the sort that decides what wet etches, cleans and polishes dissolve and keep in solution. A complex here has one central atom, and is given in its lowest form found, with whatever number of bound waters that has. Ions and ligands are crossed to fill series, so many of these species would really precipitate, polymerise or react further, or form too slowly to be seen, and none of that is considered.", "series": ["Loss of a proton from M(V) with 1 × oxalate, at a net charge of −1", "Loss of a proton from Ta(V) with 1 × L, at a net charge of −1", "Loss of a proton from Ta(V) with n × oxalate, at a net charge of −1", "Loss of a proton from Ta(V) with 1 × oxalate, at a net charge of q"], "method": {"solvent": "There are two models of the water, both inside a continuum. The fuller one gives each solute 12 explicit outer waters, beyond any that are bound to its centre. The other has no outer waters. The continuum has no hydrogen bonds, and hydrates small or highly charged ions too weakly, so without outer waters a reaction that neutralises charge is often too favourable by many powers of ten.", "structures": "The learned potential OrbMol-v2, with a cheap continuum and corrections from DFT, searched the number of bound waters, the donors, the protons' places, the shape and the conformation. The lowest forms were then relaxed in B3LYP-D4 by PySCF, in C-PCM water with SMD's radii, with def2-SVP on H to F, def2-TZVP on heavier atoms (less the main groups' f functions), and diffuse functions on N, chalcogens and halogens. They were ranked by their free energy in ωB97M-V, the main method, less 8 kJ/mol for each bound water, which is our estimate of its gain from outer waters. The lowest was given outer waters, as were any close second and any likely form with one or two more bound waters, which may last only among outer ones. The lowest of those was then taken, by that method and the potential's vibrations, or by DFT's own where those were in doubt. It's used in every method. The model with no outer waters uses the form from which that cluster was begun, which needn't be its own lowest. Except under its clusters, a species is described below as it is with no outer waters.", "outer_waters": "The learned potential searched about 250 arrangements of the outer waters on that form, and B3LYP-D4 relaxed the whole of the likeliest cluster in which the solute keeps its protons and ligands. Its vibrations are from one-sided differences of DFT's forces, less the potential's estimate of their anharmonic error. A solute X has the chemical potential of X(H₂O)₁₂, less that of (H₂O)₁₂ at a twelfth of the liquid's concentration. One minimum so stands for the liquid's many arrangements. Bound waters may come off as it relaxes, which leaves more than 12 outer ones, and those further ones are subtracted at water's own chemical potential. The solute's conformation isn't searched again among the waters, so it may keep an inner hydrogen bond that they would really open. A free ligand, or an ion with only water's ligands, usually has the mean of two or three independent searches. Any CCSD(T) value with outer waters is ωB97M-V's, plus what CCSD(T) changes in the reaction without them, in which each proton is for this counted as H₃O⁺ less H₂O. There is none if a species has another form among the waters.", "free_energies": "All methods share the terms for nuclear motion: a rigid rotor with B3LYP-D4's unscaled harmonic vibrations, from differences of its forces, with Grimme's free-rotor entropy for modes under about 100 cm⁻¹. Small imaginary wavenumbers, which waters' nearly free turns often give, count as real. The terms include the spin's multiplicity and the symmetry number, which for a complex and its clusters is that of its donors on the nearest ideal polyhedron, halved if it's chiral and its ligand isn't. A linear complex has the whole molecule's, if that is larger. Other forms, conformers and orbital degeneracy aren't counted. Solutes are at 1 mol/L, and water is the pure liquid.", "stand_ins": "So it searched again, with a closed-shell element standing in for the centre, for the forms and outer waters of [Ta(C₂O₄)(OH)₄]⁻, and for the forms and outer waters of [TaO(C₂O₄)(OH)₃]²⁻. DFT relaxed both results with the real element, and the second was taken if it was clearly lower or a new form.", "energies": "Final energies are single points by PySCF, in the def2-TZVPD basis with density fitting, in SMD's continuum of water at 25 °C, with SMD18's radii for Br and I and at least 2 Å for each metal. Elements past Kr have def2's scalar-relativistic core potentials, and there is no other relativity, no spin–orbit coupling and no counterpoise correction. The second continuum is C-PCM, with 1.2 times the van der Waals radii (1.32 Å for H, and at least 2.4 Å for metals) and no surface tensions. The values in a vacuum are on the same structures. There most ions with two or more negative charges don't bind their last electrons, which only the basis holds in. CCSD(T) is a composite estimate of its basis limit in a vacuum, with ωB97M-V's solvation energy added: Hartree–Fock in quadruple zeta, MP2's correlation extrapolated from triple and quadruple zeta (both by PySCF), and Psi4's DLPNO-CCSD(T) less its local MP2 in triple zeta, with its normal cut-offs, but for a tight one on pairs and looser ones on triples. The bases are jun-cc-pV(n+d)Z for H, B to F and Al to Cl, cc-pwCVnZ for the d block, and aug-cc-pwCVnZ less its highest diffuse shell for the heavier p block, with core potentials from Cu on. The d block's outer cores and the heavier p block's d shells are correlated, and other cores are frozen. On 14 small reactions of ours, the local approximation was 0.014 eV (0.6% of their mean size) from canonical CCSD(T) on average, and at most 0.04 eV (3%), and bound every complex a little too weakly. The local approximation can err more for a metal's oxo ions than for other species. On seven such reactions it was within 0.04 eV of canonical CCSD(T) for four, and off by 1.0, 2.2 and 2.3 powers of ten for the rest, the last being for HMnO₄'s pKa with no outer waters, which it puts at −2.0 against the canonical −4.3 (about 50% off).", "water": "With outer waters, a water molecule's chemical potential is the step from (H₂O)₁₂ to (H₂O)₁₃, by the means of about 16 searches of each. Without them, it's that of one molecule in the continuum, at 55.34 mol/L.", "protons": "With outer waters, the proton's chemical potential is calculated, as the step from (H₂O)₁₂ to H⁺(H₂O)₁₂. Without them it isn't calculated: its hydration free energy is −1112.5 kJ/mol, which Tissandier and colleagues derived from measurements (as given by Kelly, Cramer and Truhlar, J. Phys. Chem. B 111, 408).", "properties": "Charges, spins and Wiberg's bond orders are of ωB97M-V's orbitals in SMD, in intrinsic atomic orbitals that are built on the free atoms' Hartree–Fock orbitals. The frontier levels are that calculation's too, where the lowest empty one is often a diffuse state, and the dipole is about the centre of mass.", "tests": "Of 464 species that were searched again with twice the starts, 13 came out over 14 kJ/mol lower with outer waters, which is 2.5 powers of ten in a constant, and 13 as much higher. The largest fall was 25 kJ/mol. Of 925 searches of outer waters on ions that had several, 1 ended over 25 kJ/mol above their middle one, or the lower of two. Such a stray is left out, but wouldn't be noticed in a complex with a ligand, which nearly always has only one. In 189 reactions with no outer waters, ωB97M-V/def2-QZVPPD was 2.9 kJ/mol from the main method on average (4.2% of their free energies' mean size). In 189 reactions with no outer waters, ωB97M-V by Psi4 was 0.9 kJ/mol from the main method on average (1.3% of their free energies' mean size).", "runs": "The runs below include those on rival forms, whose warnings needn't apply to the forms that are used."}, "results": [{"model": "with 12 outer waters", "equation": "[Ta(C₂O₄)(OH)₄]⁻ ⇌ [TaO(C₂O₄)(OH)₃]²⁻ + H⁺", "known_error": "Against 183 pKa values of complexes and oxoacids that were measured, or follow from measured constants, ωB97M-V's values with 12 outer waters were 1.6 powers of ten off on average (26% of their mean size), with a mean error of −0.3. The other methods' average misses were: PBE0-D3(BJ) 2.2, r²SCAN-D4 2.6, CCSD(T) 2.1 (on 81). Between like-charged cases that differ only in the ion or the ligand, the 1548 changes were off by 55% of their measured mean size, and 90% of the 1221 of a power of ten or more had the right sign. Within one oxidation state, the 563 changes were off by 80% of their measured mean size, and 85% of the 362 of a power of ten or more had the right sign. The check of ωB97M-V, whose marks were 2 powers of ten, 50% and 85%, was missed. For the 29 with this case's charges, the mean error was +0.0, with a standard deviation of 1.6. Too few have this ion or this ligand to give an error for those.", "scatter": "Independent searches of one solute's outer waters scatter by about 6 kJ/mol, which here is a standard deviation of about 1.4 in the value.", "pKa": {"ωB97M-V": 8.3, "PBE0-D3(BJ)": 7.3, "r²SCAN-D4": 7.7, "CCSD(T)": 5.9}, "agreement": "The 4 methods agree in sign, and span 2.4, or 29% of ωB97M-V's value. They share the structures and the model of the water, whose errors aren't in that spread."}, {"model": "with no outer waters", "equation": "[Ta(C₂O₄)(OH)₄]⁻ ⇌ [TaO(C₂O₄)(OH)₃]²⁻ + H⁺", "known_error": "Against 184 pKa values of complexes and oxoacids that were measured, or follow from measured constants, ωB97M-V's values with no outer waters were 3.7 powers of ten off on average (61% of their mean size), with a mean error of −1.6. The other methods' average misses were: PBE0-D3(BJ) 3.7, r²SCAN-D4 3.6, LC-ωPBE-D3(BJ) 3.8, CCSD(T) 4.3 (on 98). Between like-charged cases that differ only in the ion or the ligand, the 1583 changes were off by 91% of their measured mean size, and 87% of the 1256 of a power of ten or more had the right sign. Within one oxidation state, the 564 changes were off by 118% of their measured mean size, and 85% of the 363 of a power of ten or more had the right sign. The check of ωB97M-V, whose marks were 2 powers of ten, 50% and 85%, was missed. For the 29 with this case's charges, the mean error was +2.8, with a standard deviation of 2.9. Too few have this ion or this ligand to give an error for those.", "pKa": {"ωB97M-V": 5.9, "PBE0-D3(BJ)": 8.8, "r²SCAN-D4": 8.1, "LC-ωPBE-D3(BJ)": 8.9, "CCSD(T)": 5.2}, "agreement": "The 5 methods agree in sign, and span 3.7, or 63% of ωB97M-V's value. They share the structures and the model of the water, whose errors aren't in that spread.", "in_another_continuum": {"ωB97M-V in C-PCM": 8.4}}], "free_energy's_parts_kJ_per_mol": {"ωB97M-V energy in a vacuum": 1725.1, "ωB97M-V SMD solvation": -532.1, "the protons' cited hydration": -1112.5, "B3LYP-D4 nuclear motion, with spin and symmetry": -46.6, "total with no outer waters": 33.8, "ωB97M-V change to the model with outer waters": 13.4, "total with 12 outer waters": 47.3}, "species": [{"species": "[Ta(C₂O₄)(OH)₄]⁻", "spin": "singlet", "coordination_number": 6, "shape": "distorted octahedral", "opposite_each_other": ["OH and OH", "OH and carboxyl O of C₂O₄", "OH and carboxyl O of C₂O₄"], "bonds_to_the_centre": [{"donor": "carboxyl O of C₂O₄", "B3LYP-D4_lengths_Å": [2.127, 2.175], "ωB97M-V_bond_orders": [0.47, 0.4]}, {"donor": "OH", "B3LYP-D4_lengths_Å": [1.918, 1.948, 1.951, 1.955], "ωB97M-V_bond_orders": [0.95, 0.88, 0.86, 0.85]}], "ωB97M-V_charges_e": {"Ta": 1.99, "C₂O₄": -1.39, "OH, on average": -0.4}, "most_positive_proton": {"on": "O", "ωB97M-V_charge_e": 0.422, "B3LYP-D4_bond_length_Å": 0.969}, "ωB97M-V_levels_eV": {"highest filled": -10.064, "lowest empty": 0.739}, "ωB97M-V_dipole_D": 9.68, "ωB97M-V_SMD_solvation_energy_kJ_per_mol": -276.5, "CCSD_T1_diagnostic": 0.0189, "B3LYP-D4_zero_point_energy_kJ_per_mol": 202.5, "symmetry_number": 2, "searched": {"relaxations by the learned potential": 1320, "constitutions ranked by DFT": 113, "forms that DFT began to relax": 26}, "other_forms": [{"form": "[TaO(C₂O₄)(OH)₂(H₂O)]⁻", "spin": "singlet", "shape": "octahedral", "donors": {"carboxyl O of C₂O₄": 2, "H₂O": 1, "OH": 2, "O": 1}, "free_energy_above_it_with_no_outer_waters_kJ_per_mol": {"ωB97M-V": 3.6, "PBE0-D3(BJ)": 3.3, "r²SCAN-D4": 6.1, "LC-ωPBE-D3(BJ)": 6.1}}, {"form": "[Ta(C₂O₄)(OH)₄(H₂O)]⁻", "spin": "singlet", "shape": "pentagonal bipyramidal", "donors": {"carboxyl O of C₂O₄": 2, "OH": 4, "H₂O": 1}, "free_energy_above_it_with_no_outer_waters_kJ_per_mol": {"ωB97M-V": 25.8, "PBE0-D3(BJ)": 33.1, "r²SCAN-D4": 26.1, "LC-ωPBE-D3(BJ)": 32.4}}], "B3LYP-D4_harmonic_wavenumbers_cm⁻¹": "68 75 79 119 161 178 195 206 233 246 264 269 277 307 309 347 370 474 482 494 497 533 574 580 589 646 662 684 784 850 909 1293 1400 1700 1718 3801 3813 3830 3832", "B3LYP-D4_atoms_Å": "Ta 0.000 0.000 0.000; O 1.747 -1.150 -0.386; C 2.269 -1.216 -1.565; O 3.271 -1.851 -1.872; C 1.479 -0.377 -2.619; O 0.457 0.223 -2.115; O 1.842 -0.336 -3.790; O 1.314 1.402 0.359; O -1.483 1.159 -0.370; O -0.250 -0.329 1.904; O -0.891 -1.688 -0.406; H 2.270 1.297 0.463; H -1.727 1.558 -1.218; H 0.169 0.258 2.552; H -0.483 -2.558 -0.518", "forms_compared_with_outer_waters": {"about": "Each is from its own search, and as DFT left it. Their free energies are by ωB97M-V and the learned potential's vibrations, and are unsure by about 10 kJ/mol. ", "forms": [{"form": "[Ta(C₂O₄)(OH)₄]⁻", "spin": "singlet", "shape": "octahedral", "donors": {"carboxyl O of C₂O₄": 2, "OH": 4}, "free_energy_kJ_per_mol": 0}, {"form": "[TaO(C₂O₄)(OH)₂(H₂O)]⁻", "spin": "singlet", "shape": "octahedral", "donors": {"carboxyl O of C₂O₄": 2, "H₂O": 1, "OH": 2, "O": 1}, "free_energy_kJ_per_mol": 5}]}, "its_clusters_with_outer_waters": [{"hydrogen_bonds_given_to_the_outer_waters": 4, "hydrogen_bonds_taken_from_them": 7, "ωB97M-V_charge_on_them_e": -0.11, "B3LYP-D4_bonds_to_the_centre_Å": {"carboxyl O of C₂O₄": [2.148, 2.155], "OH": [1.907, 1.937, 1.946, 1.99]}, "ωB97M-V_chemical_potential_less_that_with_no_outer_waters_kJ_per_mol": -8.3}], "the_first_cluster's_B3LYP-D4_atoms_Å": "Ta 0.000 0.000 0.000; O 1.966 -0.837 -0.284; C 2.505 -0.891 -1.458; O 3.619 -1.324 -1.720; C 1.558 -0.336 -2.565; O 0.423 0.043 -2.105; O 1.904 -0.283 -3.744; O 1.058 1.680 0.129; O -1.640 0.822 -0.523; O -0.118 -0.047 1.941; O -0.550 -1.854 -0.103; H 1.889 1.681 0.661; H -1.882 1.096 -1.459; H 0.181 0.708 2.509; H -0.038 -2.696 0.040; O -2.774 -2.632 1.345; H -2.044 -2.265 0.791; H -3.060 -1.889 1.898; O 0.743 -4.151 0.473; H 0.170 -4.331 1.255; H 1.562 -3.770 0.863; O 2.826 -2.668 1.682; H 2.208 -2.467 2.420; H 2.647 -1.963 1.026; O 0.800 2.044 3.436; H 0.549 2.181 4.362; H 0.372 2.770 2.909; O 3.127 1.616 1.972; H 2.428 1.738 2.652; H 3.387 0.685 2.047; O 0.755 -2.117 3.485; H 0.391 -1.362 2.957; H 0.861 -1.780 4.387; O -0.269 3.673 1.559; H -1.211 3.390 1.514; H 0.185 3.049 0.945; O -0.915 -4.226 2.737; H -1.651 -3.725 2.318; H -0.352 -3.522 3.130; O -2.266 1.534 -3.002; H -2.453 2.483 -3.054; H -1.550 1.376 -3.666; O -2.833 2.596 1.248; H -2.482 1.905 0.639; H -3.122 2.110 2.035; O -0.312 1.112 -4.932; H -0.652 0.587 -5.672; H 0.454 0.601 -4.590; O 1.368 3.163 -2.174; H 1.268 2.634 -1.347; H 1.522 4.068 -1.866"}, {"species": "[TaO(C₂O₄)(OH)₃]²⁻", "spin": "singlet", "coordination_number": 6, "shape": "distorted octahedral", "opposite_each_other": ["O and carboxyl O of C₂O₄", "OH and OH", "OH and carboxyl O of C₂O₄"], "bonds_to_the_centre": [{"donor": "carboxyl O of C₂O₄", "B3LYP-D4_lengths_Å": [2.177, 2.301], "ωB97M-V_bond_orders": [0.4, 0.27]}, {"donor": "O", "B3LYP-D4_lengths_Å": [1.788], "ωB97M-V_bond_orders": [1.61]}, {"donor": "OH", "B3LYP-D4_lengths_Å": [1.992, 1.994, 1.999], "ωB97M-V_bond_orders": [0.74, 0.76, 0.75]}], "ωB97M-V_charges_e": {"Ta": 1.88, "C₂O₄": -1.52, "OH, on average": -0.5, "O": -0.87}, "most_positive_proton": {"on": "O", "ωB97M-V_charge_e": 0.397, "B3LYP-D4_bond_length_Å": 0.968}, "ωB97M-V_levels_eV": {"highest filled": -9.755, "lowest empty": 0.937}, "ωB97M-V_dipole_D": 8.21, "ωB97M-V_SMD_solvation_energy_kJ_per_mol": -808.6, "CCSD_T1_diagnostic": 0.0195, "B3LYP-D4_zero_point_energy_kJ_per_mol": 175.3, "symmetry_number": 1, "searched": {"relaxations by the learned potential": 440, "constitutions ranked by DFT": 53, "forms that DFT began to relax": 18}, "other_forms": [{"form": "[Ta(C₂O₄)(OH)₅]²⁻", "spin": "singlet", "shape": "pentagonal bipyramidal", "donors": {"carboxyl O of C₂O₄": 2, "OH": 5}, "free_energy_above_it_with_no_outer_waters_kJ_per_mol": {"ωB97M-V": 26.2, "PBE0-D3(BJ)": 31.8, "r²SCAN-D4": 21.6, "LC-ωPBE-D3(BJ)": 30.7}}], "B3LYP-D4_harmonic_wavenumbers_cm⁻¹": "62 67 88 133 163 172 201 203 204 238 243 255 268 337 348 351 489 502 512 513 564 582 594 630 645 777 847 857 906 1317 1426 1671 1686 3817 3819 3821", "B3LYP-D4_atoms_Å": "Ta 0.000 0.000 0.000; O -1.576 -1.466 0.326; C -2.824 -1.156 0.319; O -3.755 -1.942 0.494; C -3.101 0.363 0.062; O -2.042 1.055 -0.105; O -4.265 0.778 0.038; O -0.353 -0.224 -1.954; O -0.178 0.488 1.925; O 1.298 -1.221 0.146; O 0.941 1.726 -0.323; H 1.224 1.918 -1.229; H -0.878 1.098 2.199; H -1.071 0.280 -2.362", "its_clusters_with_outer_waters": [{"hydrogen_bonds_given_to_the_outer_waters": 3, "hydrogen_bonds_taken_from_them": 9, "ωB97M-V_charge_on_them_e": -0.43, "B3LYP-D4_bonds_to_the_centre_Å": {"carboxyl O of C₂O₄": [2.16, 2.284], "O": [1.805], "OH": [1.946, 2.006, 2.021]}, "ωB97M-V_chemical_potential_less_that_with_no_outer_waters_kJ_per_mol": -1.9}], "the_first_cluster's_B3LYP-D4_atoms_Å": "Ta 0.000 0.000 0.000; O -1.084 -1.867 0.053; C -2.354 -1.949 -0.122; O -3.008 -2.991 -0.125; C -3.043 -0.566 -0.348; O -2.223 0.411 -0.326; O -4.261 -0.486 -0.533; O -0.049 -0.067 -2.004; O -0.473 0.409 1.843; O 1.540 -0.907 0.250; O 0.611 1.918 -0.173; H 1.102 2.101 -0.999; H -1.052 1.154 2.135; H -0.717 0.432 -2.531; O -1.774 2.698 2.677; H -1.635 3.221 1.856; H -0.995 2.931 3.236; O 2.259 -3.251 -0.853; H 3.214 -3.219 -1.013; H 2.044 -2.388 -0.408; O 3.183 -0.063 2.245; H 4.094 -0.186 1.939; H 2.615 -0.418 1.512; O -1.098 3.949 0.257; H -0.623 4.793 0.271; H -0.412 3.250 0.081; O 2.238 2.553 1.976; H 2.646 1.672 2.141; H 1.649 2.387 1.202; O 0.586 3.179 4.046; H 1.219 2.970 3.307; H 0.768 4.102 4.280; O -1.781 1.462 -3.536; H -1.248 2.035 -4.107; H -2.192 2.068 -2.871; O -6.615 -1.795 0.123; H -7.085 -1.145 0.668; H -5.769 -1.353 -0.120; O 0.721 -2.488 -3.107; H 1.285 -2.837 -2.384; H 0.415 -1.619 -2.758; O -5.228 -3.818 1.481; H -4.396 -3.622 1.008; H -5.843 -3.155 1.099; O 1.910 1.728 -2.766; H 1.313 0.956 -2.620; H 2.801 1.385 -2.600; O -2.973 2.812 -1.451; H -2.357 3.404 -0.966; H -2.854 1.957 -0.980"}], "run_times": ["a search by a learned potential (OrbMol-v2, with a cheap continuum), with single points by B3LYP-D4 in C-PCM water in PySCF (21 atoms): 251 s on 16 vCPUs (AMD EPYC).", "relaxation of the likeliest forms by B3LYP-D4 in C-PCM water, in PySCF, 7 runs (15 to 18 atoms): 78 to 892 s each on 8 vCPUs (AMD EPYC, Intel Xeon).", "a search by a learned potential (OrbMol-v2, with a cheap continuum), with single points and forces by B3LYP-D4 in C-PCM water in PySCF, 3 runs (20 to 21 atoms): 432 to 845 s each on 16 vCPUs (Intel Xeon).", "a search by a learned potential (OrbMol-v2, with a cheap continuum and a closed-shell stand-in for the centre), with single points by B3LYP-D4 in C-PCM water in PySCF (21 atoms): 203 s on 16 vCPUs (AMD EPYC).", "a search by a learned potential (OrbMol-v2, with a cheap continuum and a closed-shell stand-in for the centre), with single points and forces by B3LYP-D4 in C-PCM water in PySCF, 3 runs (20 to 21 atoms): 304 to 609 s each on 16 vCPUs (AMD EPYC, Intel Xeon).", "a search by a learned potential (OrbMol-v2, with a cheap continuum), with single points by B3LYP-D4 in C-PCM water in PySCF (3 atoms): 18 s on 8 vCPUs (AMD EPYC).", "relaxation of the likeliest forms by B3LYP-D4 in C-PCM water, in PySCF (3 atoms): 17 s on 4 vCPUs (AMD EPYC).", "vibrations by B3LYP-D4 in C-PCM water, in PySCF (3 atoms): 5 s on 4 vCPUs (AMD EPYC).", "def2-TZVPD single points in PySCF, in four functionals in SMD water, and in ωB97M-V also in C-PCM and a vacuum, 15 runs (3 to 18 atoms): 11 to 871 s each on 4 vCPUs (AMD EPYC, Intel Xeon).", "vibrations by B3LYP-D4 in C-PCM water, in PySCF, 5 runs (14 to 18 atoms): 220 to 497 s each on 16 vCPUs (AMD EPYC, Intel Xeon).", "a search for forms with more bound waters by a learned potential (OrbMol-v2, with a cheap continuum), with single points by B3LYP-D4 in C-PCM water in PySCF, 2 runs (17 to 18 atoms): 45 s each on 8 vCPUs (AMD EPYC).", "a search of outer waters by a learned potential (OrbMol-v2, with a cheap continuum), 3 runs (50 to 51 atoms): 534 to 1,285 s each on 32 vCPUs (AMD EPYC, Intel Xeon).", "relaxation with outer waters by B3LYP-D4 in C-PCM water, in PySCF, 6 runs (50 to 51 atoms): 669 to 1,794 s each on 16 vCPUs (AMD EPYC, Intel Xeon).", "a search of outer waters by a learned potential (OrbMol-v2, with a cheap continuum), with a closed-shell stand-in for the centre, 3 runs (50 to 51 atoms): 834 to 1,398 s each on 32 vCPUs (AMD EPYC, Intel Xeon).", "def2-TZVPD single points in PySCF, in three functionals in SMD water, 3 runs (50 to 51 atoms): 642 to 836 s each on 32 vCPUs (AMD EPYC).", "vibrations with outer waters by B3LYP-D4 in C-PCM water, in PySCF, 4 runs (50 to 51 atoms): 2,177 to 2,778 s each on 32 vCPUs (AMD EPYC, Intel Xeon)."]}